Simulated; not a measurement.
{"fragment": "CCHCHCHC", "formula": "C5H3", "face": "TaSi₂(10-12)", "about": "Part of a network of reactions for the thermal atomic layer deposition of TaSi2 on itself. The slab was cut from the crystal at rev-vdW-DF2's lattice (a = 4.800, c = 6.586 Å), and is 7.6 Å thick, with its lowest 52% of atoms held and Si outermost. In rev-vdW-DF2 it had the lowest surface energy of 24 endings of 6 low-index faces that aren't polar, each in its smallest cell, at chemical potentials midway between those of the film's equilibria with its two neighbouring solids. In rev-vdW-DF2's tests of this slab with Cl, CO and an adatom, a finer k-mesh than the energies' moved an energy of adsorption by up to 0.009 eV (0.6%), a wider cell (where the site was the same) by 0.01 eV (0.7%), and more held layers by 0.06 eV (3.8%), where the percentages are of those energies' mean size.", "method": "Plane-wave PAW DFT. rev-vdW-DF2 made the structures and vibrations, from starts that learned potentials proposed, and r²SCAN+rVV10, optB88-vdW and RPBE are single points on those structures. optB88-vdW is close kin to rev-vdW-DF2, so their agreement shows little, and RPBE has no dispersion, so it binds large fragments too weakly. A star marks what is adsorbed. Each fragment is alone in its cell on a clean face, where a film that grows is crowded and rough. Energies are electronic, with no zero-point energy unless they say so. The slab is Ta27Si60, with its lowest 45 atoms held, in a cell of 1.53 nm² by 25 Å, with a dipole correction. Its k-mesh is 2×2 shifted for structures and 3×3 shifted for energies, which are extrapolated from a Gaussian smearing of 0.2 eV. Each energy had a search for lower electronic states. rev-vdW-DF2's also tested for a magnet, and the other methods have spin only where it found one. Free molecules and solids were relaxed in rev-vdW-DF2 too, in cells and meshes of their own, and each method has one cutoff for them and the slab. Atoms count as bonded within 1.22 times the sum of their covalent radii plus 0.1 Å, and hollows of different stacking aren't told apart. Wavenumbers are with the slab held still, so by the reduced mass the stretch of a bond to one of its atoms is too low, by up to about half where that atom is much the lighter.", "search": "The learned potential PET-MAD relaxed 112 starts, which were made by docking it at random sites. It then tried 96 changes to the lowest. Another learned potential relaxed 144 more starts. DFT relaxed 5 of the proposed structures.", "known_errors": ["Against 9 binding energies of H, O and small molecules on Ru, Rh and Ir, derived from measurements, the mean absolute error was 0.33 eV (29% of the mean size) in rev-vdW-DF2, 0.49 (43%) in r²SCAN+rVV10, 0.33 (29%) in optB88-vdW and 0.29 (25%) in RPBE. In rev-vdW-DF2, all of them were too strong. RPBE's error is mostly that of NH₃ and two alkanes, which it binds too weakly or not at all. In rev-vdW-DF2, 7 differences between them of over 0.2 eV (0.61 on average) were 25% off, and 100% had the right sign. So rev-vdW-DF2 missed our pass mark (0.2 eV and 25%, with differences under 50% off and 85% right in sign). Trends between faces are barely tested. No measured case had a halogen, a precursor or a large ligand, or was on Mo or a compound.", "A random 75 early fragments were searched again, about three times as hard and from another seed. In rev-vdW-DF2 that found a state over 0.1 eV lower (3% of a mean formation energy) in 6 of them, by at most 0.8 eV. The larger ones among them had had about 50 to 65 starts on PET-MAD, where later ones have 112."], "first_starts_that_became_something_else_on_PET-MAD": {"cyclo[CCCHCHCH]*": 7, "CHCCHCHC*": 5, "cyclo[CCH(CHC)CH]*": 5, "cyclo[CCH(C)CHCH]*": 2}, "formation_energy_eV": {"reaction": "5 CH4(g) → CCHCHCHC* + 8.5 H2(g)", "rev-vdW-DF2": 5.36, "r²SCAN+rVV10": 6.07, "optB88-vdW": 5.38, "RPBE": 7.1, "range": "1.74 eV, 29% of their mean size (0.71 eV without RPBE)", "signs": "agree"}, "in_rev-vdW-DF2": {"bonded": "C to 1 Si and 2 Ta; C to 1 Ta; C to 1 Si (×2); C to 2 Si and 1 Ta", "bonds_to_the_slab_Å": {"C1–Si(s)": [1.88], "C1–Ta(s)": [2.19, 2.29], "C2–Ta(s)": [2.48], "C4–Si(s)": [2.02], "C6–Si(s)": [2.33], "C8–Si(s)": [1.84, 1.9], "C8–Ta(s)": [2.41]}, "own_bonds_Å": {"C1–C2": 1.41, "C2–H3": 1.1, "C2–C4": 1.52, "C4–H5": 1.1, "C4–C6": 1.46, "C6–H7": 1.1, "C6–C8": 1.42}, "bader_charge_e": -3.41, "bader_charges_e": {"C1": -1.27, "C2": -0.13, "H3": 0.04, "C4": -0.47, "H5": 0.05, "C6": -0.08, "H7": 0.05, "C8": -1.59}, "work_function_eV": {"clean": 4.94, "with_it": 4.56}, "d_band_centre_of_the_bonded_atoms_when_clean_eV": 0.58, "largest_move_of_a_slab_atom_Å": 0.38, "wavenumbers_cm-1": "250 263 288 336 366 381 455 466 516 651 757 779 810 833 901 1094 1263 1308 1333 1391 1397 2986 3001 3025", "poses_and_their_eV_above_it_on_the_structures_mesh": [["C to 1 Si and 2 Ta; C to 1 Ta; C to 1 Si (×2); C to 2 Si and 1 Ta", 0.0], ["C to 1 Si and 2 Ta; C to 1 Ta; C to 1 Si (×2); C to 2 Si and 1 Ta", 0.16], ["C to 2 Si and 1 Ta (×2)", 0.23], ["C to 2 Si and 1 Ta; C to 1 Ta; C to 1 Si and 2 Ta", 0.24], ["C to 1 Si and 2 Ta (×2); C to 1 Si", 0.3]], "structure_Å": "C1 0.00 0.00 0.12; C2 1.05 0.37 0.98; H3 1.39 -0.37 1.72; C4 1.75 1.69 1.27; H5 2.47 1.52 2.08; C6 1.47 3.11 1.14; H7 2.18 3.69 1.75; C8 0.58 3.85 0.32; Ta(s) -1.22 0.67 -1.57; Ta(s) 1.78 -0.50 -1.21; Si(s) -0.67 -1.72 -0.25; Si(s) 2.84 2.01 -0.40; Ta(s) 1.96 4.24 -1.61; Si(s) -0.77 3.09 -0.68; Si(s) 0.39 5.72 0.10"}, "run_times": ["a search for a fragment's poses with the learned potential PET-MAD (95 atoms): 780 s on 16 vCPUs (Intel Xeon).", "relaxations with a learned potential, and not DFT (95 atoms): 12 s on one shared H100.", "rev-vdW-DF2 relaxation of a slab, 6 runs (87 to 95 atoms): 36 to 152 s each on 16 vCPUs (AMD EPYC).", "rev-vdW-DF2 single point on a slab, with a search for lower electronic states, 3 runs (87 to 95 atoms): 24 to 328 s each on 16 vCPUs (AMD EPYC).", "r²SCAN+rVV10 single point on a slab, with a search for lower electronic states, 2 runs (87 to 95 atoms): 135 to 193 s each on 16 vCPUs (AMD EPYC).", "optB88-vdW single point on a slab, with a search for lower electronic states, 2 runs (87 to 95 atoms): 43 to 79 s each on 16 vCPUs (AMD EPYC).", "RPBE single point on a slab, with a search for lower electronic states, 2 runs (87 to 95 atoms): 48 to 56 s each on 16 vCPUs (AMD EPYC).", "rev-vdW-DF2 force constants of an adsorbate by finite differences in the DFT code, 2 runs (95 atoms): 513 to 514 s each on 16 vCPUs (AMD EPYC)."]}